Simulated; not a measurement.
{"formula": "KNaC2", "space_group": "Pnma", "property": "effective masses", "method": {"name": "r²SCAN without spin–orbit coupling or phonons, as the bare bands' conductivity masses, averaged over each edge's carriers at 300 K", "program": "The DFT code and BoltzTraP2 26.3.1", "known_error": "In our tests against HSE06 with spin–orbit coupling, r²SCAN's mean masses were 8% off for the electrons of 12 semiconductors and 13% off for the holes of nine, which were mostly too light."}, "notes": ["A carrier's mass is the harmonic mean over directions.", "The distance to the next band is the least at one k-point, among the states within 0.1 eV of the edge.", "Coordinates of k are in the reciprocal axes of the conventional cell.", "The remaining notes are on the crystal's structure and ground state.", "The gap in r²SCAN is typically 20 to 30% too narrow, by our tests."], "values": {"electron_mass_mₑ": 1.7, "electron_masses_by_direction_mₑ": {"along c": 1.1, "along b": 1.7, "along a": 4.0}, "electron_density_of_states_mass_mₑ": 2.3, "effective_density_of_conduction_states_at_300_K_per_cm3": 8.7e+19, "conduction_bottom_at": "Γ", "distance_to_the_next_conduction_band_eV": 0.0, "hole_mass_mₑ": 2.8, "hole_masses_by_direction_mₑ": {"along b": 1.2, "along a": 8.1, "along c": 8.8}, "hole_density_of_states_mass_mₑ": 5.8, "effective_density_of_valence_states_at_300_K_per_cm3": 3.5e+20, "valence_top_at": "near k = (0, 0.4, 0)", "distance_to_the_next_valence_band_eV": 0.0}, "structure": {"cell": {"a": 7.358, "b": 5.472, "c": 7.597}, "sites": [["K", "4c", 0.0033, 0.25, 0.1918], ["Na", "4c", 0.1406, 0.25, 0.5987], ["C", "8d", 0.2155, 0.6352, 0.4112]], "relaxed_in": "r²SCAN", "starting_structure": "a calculated one from the Materials Cloud three-dimensional crystals database, as copied in the data set Massive Atomic Diversity"}, "ground_state": {"method": "r²SCAN", "program": "dft", "energy_above_hull_meV_per_atom": 133, "magnetic_order": "none"}, "run_times": {"this_property": ["r²SCAN single point with band energies, 6 runs (16 atoms, 45 k-points): from 6 s (bands at 39 k-points) to 14 s (bands at 320 k-points) on 16 vCPUs (AMD EPYC), summing to 71 s.", "BoltzTraP2, band interpolation and Boltzmann transport (16 atoms, 8 bands, 743 irreducible k-points): 18 s on 4 vCPUs (AMD EPYC).", "Together these used 20 vCPU-minutes."]}}